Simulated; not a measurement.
{"formula": "BaCu2SiS4", "space_group": "I222", "property": "elastic stiffness", "method": {"name": "r²SCAN, from the stresses under small strains with the atoms relaxed, at 0 K", "program": "dft", "known_error": "In our tests of r²SCAN on semiconductors and insulators without moments, the bulk modulus was typically 6% from the measured one (167 crystals), and the shear modulus 4%, mostly too high (57)."}, "notes": ["The remaining notes are on the crystal's structure and ground state.", "r²SCAN puts Cu's and Ag's filled d levels too high, so such a compound's gap is typically 0.6 to 1.1 eV too narrow, and can close."], "caution": "Some of these results are doubtful; see the notes after them.", "structure": {"cell": {"a": 6.107, "b": 7.279, "c": 8.046}, "sites": [["Ba", "2a", 0, 0, 0], ["Cu", "4j", 0, 0.5, 0.1627], ["Si", "2c", 0, 0, 0.5], ["S", "8k", 0.2029, 0.1678, 0.6554]], "relaxed_in": "r²SCAN", "starting_structure": "a calculated one, made by putting other elements into a structure from the Materials Project or the Crystallography Open Database and relaxing it with the learned potential PET-OMat"}, "values": {"bulk_modulus_GPa": null, "shear_modulus_GPa": null, "young_modulus_GPa": null, "poisson_ratio": null, "elastically_stable": null, "elastic_constants_GPa": null, "density_g_per_cm3": 3.91}, "ground_state": {"method": "r²SCAN", "program": "dft", "energy_above_hull_meV_per_atom": 39, "magnetic_order": "none"}, "notes_on_the_results": {"notes": ["A strain of about 1% moves atoms by up to 0.71 Å, and that cell ends about 9 meV per atom below the relaxed crystal. So the crystal is unstable, or only a small barrier keeps it from a lower structure, and there are no reliable elastic constants. Atoms of the site Cu move furthest, one of them roughly along [021], under the strain ε₁ = −1%, ε₄ = −1.5% (x along a and y in the plane of a and b).", "A linear fit to the stresses all the same gives, in GPa, C₁₁ = 101, C₁₂ = 35.3, C₁₃ = 27.7, C₂₂ = 42.2, C₂₃ = 19.5, C₃₃ = 57.5, C₄₄ = −102, C₅₅ = 20.6, C₆₆ = 25.4 (atoms relaxed under strains of about 1%, x along a and y in the plane of a and b). By those the crystal would be mechanically unstable, but such a fit can't show that it is. These numbers may be far off, and don't count as results.", "That fit includes the lower structure's stress, so its numbers aren't this crystal's."]}, "run_times": {"this_property": ["r²SCAN relaxation in a fixed cell for the elastic constants, 6 runs (8 atoms, 96 k-points): from 28 s (4 steps) to 51 s (11 steps) on 4 vCPUs (AMD EPYC), summing to 3.8 min."]}}